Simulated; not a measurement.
{"step": "H in the O vacancy + H on a nearby anion → the vacancy + H₂, in a cell of charge +2", "site": "a vacancy of O", "place": "2.5 Å into the amorphous InGa₃Zn₂O₈ from interface 1, amorphous InGa₃Zn₂O₈ under amorphous HfO₂", "stack": "amorphous HfO₂ on amorphous InGa₃Zn₂O₈", "series": ["the reactions of one O vacancy (at O227, a vacancy of O) in a stack of amorphous HfO₂ on amorphous InGa₃Zn₂O₈, by the reagent", "the step H in the O vacancy + H on a nearby anion → the vacancy + H₂, in a cell of charge +2, at the O vacancy of amorphous InGa₃Zn₂O₈ in a stack of amorphous HfO₂ on amorphous InGa₃Zn₂O₈, by its depth at interface 1, amorphous InGa₃Zn₂O₈ under amorphous HfO₂", "H in the O vacancy + H on a nearby anion → the vacancy + H₂, in a cell of charge +2, at the vacancy that O227 leaves in a stack of amorphous HfO₂ on amorphous InGa₃Zn₂O₈, and in stacks made from the same glass, by the channel's share of In among In and Ga"], "model": "The clean cell has 260 atoms and is 11.0 × 11.0 Å in the plane. It repeats 14 Å of amorphous InGa₃Zn₂O₈ and 12 Å of amorphous HfO₂, with no vacuum. The periodic stack has 14 Å of amorphous InGa₃Zn₂O₈ and 12 Å of amorphous HfO₂, with two abrupt interfaces and no hydrogen. Both glasses were melted and quenched together, with walls to keep their cations from mixing, on the learned potential NEP89, and then annealed on the learned potential PET-MAD, while a restraint kept the layers from polarising along the normal. This one was chosen from 8 that r²SCAN relaxed, by their energies, gaps, built-in fields and odd coordinations. It was quenched as InGaZnO₄, and Ga then replaced half of the In, evenly in depth and on the sites with fewer neighbours. r²SCAN aged it by keeping whichever of 601 local disturbances lowered it, and relaxed its atoms and its period at a fixed area. The glass rearranged on that replacement, with atoms moving by up to 2.3 Å, so a site may have other neighbours than in the InGaZnO₄ stack. It is one model of many possible local structures.", "method": "Plane-wave PAW DFT in our DFT code, with waves that fade out about a cutoff of 510 eV and end at 561, the one k-point (¼, ¼, ¼) and 0.01 eV of Gaussian smearing. A model of springs sketched routes for this step, with its possible partners and the sides from which they meet. A learned potential followed those, and proposed 4 routes. The meta-GGA r²SCAN took a single point at each one's top, and relaxed the ends of each, with all atoms free in a fixed lattice. It ran a climbing-image nudged elastic band of five inner images on 1 of them. That path dipped under an end, so it was run again from the dip. The screened hybrid HSE06 then relaxed that route's ends and band again. The values in the double range-separated hybrid HISS are single points on HSE06's structures. A charge's periodic images are removed by this study's own solution of Komsa and Pasquarello's model for layered dielectrics. A band edge is the bulk's in the same functional, lined up by the potential in its layer. Every functional's start, top and end were solved with a search for lower electronic states. This is one step at one site of one model, and another mechanism can be lower. The energies have no vibrations, tunnelling or temperature.", "known_errors": "Against 10 measured activation energies of H₂'s reaction with dangling bonds and of the H's loss, with zero-point terms, HSE06 was 0.35 eV off on average (16% of their size). That missed our marks, but beat predicting no change between like cases. The others' mean misses were: HISS 0.36 eV (17%), r²SCAN 0.39 eV (18%). At the Si and Ge of a channel, its barriers counted from H₂ in the gas were on average 0.33 eV too low (21%), and its energies to free an H atom 0.48 eV too high (18%). Some of the measured barriers count from H₂ dissolved in the oxide, which could move that first error by 0.1 eV (6%) either way. Those are all in Si, SiGe, SiC or SiO₂, and no other material's, passivant's or step's energy was checked. In 162 cases drawn at random, a wider search from another seed found a top over 0.1 eV lower in r²SCAN for 11, by up to 1.05 eV (65% of its barrier). In 124 cases, VASP's r²SCAN barrier on the same structures differed by 0.01 eV on average (0.9%).", "conventions": "The reaction energy is the end's less the start's. Each is this route's own local minimum, with the reactants or the products side by side, and their lowest form can lie well under it. Atoms keep their numbers in the clean stack, but for added ones and the site's own H, which follow those, and z runs across the layers. Each near atom is given in one periodic image, so a bond may cross the cell's edge. An IAO charge is an atom's charge in our DFT code's intrinsic atomic orbitals. This thin cell's gap is wider than the bulk's, so it can hold a carrier on atoms that it would leave in a thick layer.", "bonds_in_HSE06": {"broken": ["In26–H261", "O85–H262"], "formed": ["Zn57–O85", "H261–H262"]}, "barrier_eV": {"HSE06": 0.61, "HISS": 0.7, "r²SCAN": 0.51}, "reverse_barrier_eV": {"HSE06": 0.13, "HISS": 0.21, "r²SCAN": 0.12}, "reaction_energy_eV": {"HSE06": 0.48, "HISS": 0.49, "r²SCAN": 0.39}, "agreement_of_the_functionals": {"spread_of_the_barrier": "0.19 eV, or 31% of HSE06's barrier", "all_give_the_reaction_energy_one_sign": true}, "paths": {"HSE06": {"distance_along_it_angstrom": [0.0, 0.18, 0.62, 0.85, 1.19, 1.5, 1.85], "uncorrected_energy_eV": [0.0, 0.0, 0.09, 0.25, 0.6, 0.51, 0.46], "lengths_angstrom": {"Ga12–H261": [2.88, 2.89, 2.96, 3.0, 3.01, 2.88, 2.7], "Ga21–H261": [2.74, 2.8, 2.91, 2.89, 2.86, 2.96, 3.1], "In26–H261": [1.76, 1.76, 1.79, 1.85, 2.02, 2.18, 2.33], "Zn57–O85": [2.42, 2.37, 2.23, 2.18, 2.09, 2.03, 2.0], "O85–H262": [0.97, 0.97, 0.99, 1.04, 1.4, 1.74, 1.97], "H261–H262": [1.81, 1.74, 1.46, 1.25, 0.9, 0.79, 0.77]}}, "r²SCAN": {"distance_along_it_angstrom": [0.0, 0.32, 0.62, 0.93, 1.22, 1.53, 1.88], "uncorrected_energy_eV": [0.0, 0.02, 0.07, 0.27, 0.49, 0.42, 0.38], "lengths_angstrom": {"Ga12–H261": [2.87, 2.89, 2.95, 3.01, 3.02, 2.9, 2.7], "Ga21–H261": [2.69, 2.81, 2.88, 2.87, 2.85, 2.95, 3.12], "In26–H261": [1.76, 1.77, 1.79, 1.87, 2.01, 2.17, 2.34], "Zn57–O85": [2.39, 2.31, 2.23, 2.16, 2.09, 2.03, 2.0], "O85–H262": [0.98, 0.98, 1.0, 1.08, 1.41, 1.73, 1.98], "H261–H262": [1.85, 1.7, 1.49, 1.19, 0.9, 0.79, 0.77]}}}, "hydrogen's_vibrations_in_r²SCAN": {"moving_atoms_with_all_others_held": ["H261", "H262"], "harmonic_modes_per_cm": {"start": [562, 698, 796, 891, 1657, 3468], "top": ["412i", 469, 913, 1208, 1358, 2189], "end": [315, 484, 493, 640, 826, 3948]}, "zero_point_energy_to_add_eV": {"barrier": {"H": -0.12, "D": -0.085}, "reverse_barrier": {"H": -0.035, "D": -0.025}, "reaction_energy": {"H": -0.085, "D": -0.06}}}, "rates": {"about": "Estimates as (kT/h) exp(−barrier/kT), with any zero-point term above, and with no entropy or tunnelling. They are for atoms that already lie as at that end, so the supply of a reactant isn't in them. A barrier under 0.15 eV has none, nor has a path with no top between its ends, or an end that is held or that lies over a dip. The isotope ratio is from the harmonic partition functions of the modes above. An error of 0.1 eV is a factor of 18 at 125 °C, and of 6 at 400 °C.", "forward at 125 °C": {"log10_per_second": {"HSE06": 6.7, "HISS": 5.6, "r²SCAN": 8.0}, "spread_in_decades": 2.4, "rate_over_that_with_D_for_every_moving_H": 3.1}, "forward at 400 °C": {"log10_per_second": {"HSE06": 9.5, "HISS": 8.8, "r²SCAN": 10.2}, "spread_in_decades": 1.4, "rate_over_that_with_D_for_every_moving_H": 2.2}, "reverse at 125 °C": {"log10_per_second": {"HISS": 10.7}, "rate_over_that_with_D_for_every_moving_H": 2.0}, "reverse at 400 °C": {"log10_per_second": {"HISS": 11.8}, "rate_over_that_with_D_for_every_moving_H": 1.9}}, "electrons_in_HSE06": {"gap of amorphous InGa₃Zn₂O₈, eV": 2.86, "start": {"iao_charges": {"H261": -0.21, "H262": 0.4, "Ga12": 1.12, "Ga21": 1.07, "In26": 0.97, "O85": -0.85}}, "top": {"iao_charges": {"H261": -0.15, "H262": 0.21, "Ga12": 1.12, "Ga21": 1.05, "In26": 1.14, "O85": -0.98}}, "end": {"iao_charges": {"H261": -0.02, "H262": 0.08, "Ga12": 1.11, "Ga21": 1.04, "In26": 1.2, "O85": -1.07}}}, "ends_in_HSE06": {"start": [{"atom": "H261", "bonds_angstrom": {"In26": 1.758}}, {"atom": "H262", "bonds_angstrom": {"O85": 0.972}}, {"atom": "Ga12", "bonds_angstrom": {"O112": 1.844, "O212": 1.849, "O196": 1.856, "O235": 1.917}, "bond_angles_degrees": [91.8, 93.2, 104.3, 114.3, 122.8, 133.4]}, {"atom": "Ga21", "bonds_angstrom": {"O213": 1.81, "O197": 1.828, "O85": 1.852, "O251": 1.871}, "bond_angles_degrees": [87.6, 105.2, 105.4, 107.8, 109.2, 136.2]}, {"atom": "In26", "bonds_angstrom": {"H261": 1.758, "O191": 2.087, "O95": 2.128, "O105": 2.148, "O251": 2.261}}, {"atom": "O85", "bonds_angstrom": {"H262": 0.972, "Ga21": 1.852, "Zn41": 2.116}, "bond_angles_degrees": [94.8, 102.1, 104.5]}], "end": [{"atom": "H261", "bonds_angstrom": {"H262": 0.767}}, {"atom": "H262", "bonds_angstrom": {"H261": 0.767}}, {"atom": "Ga12", "bonds_angstrom": {"O212": 1.84, "O196": 1.847, "O112": 1.851, "O235": 1.909}, "bond_angles_degrees": [93.5, 94.7, 104.9, 113.7, 115.6, 134.7]}, {"atom": "Ga21", "bonds_angstrom": {"O85": 1.778, "O213": 1.824, "O197": 1.854, "O251": 1.92}, "bond_angles_degrees": [84.0, 103.3, 103.8, 106.3, 114.0, 136.6]}, {"atom": "In26", "bonds_angstrom": {"O191": 2.029, "O95": 2.076, "O105": 2.105, "O251": 2.131, "O211": 2.357}}, {"atom": "O85", "bonds_angstrom": {"Ga21": 1.778, "Zn41": 1.972, "Zn57": 2.003}, "bond_angles_degrees": [96.7, 128.3, 130.5]}]}, "near_atoms_in_HSE06_angstrom": {"start": {"H262": [0.03, 0.18, 0.64], "H261": [0.11, -0.38, -1.08], "O85": [-0.11, 1.05, 1.05], "Ga21": [0.04, 2.26, -0.35], "In26": [-1.5, -0.24, -1.77], "Zn41": [-2.22, 1.16, 1.16], "O191": [-2.73, -0.24, -0.08], "O251": [-1.43, 2.0, -1.49], "Zn57": [1.51, 0.7, 2.8], "O237": [2.83, 0.5, 1.41], "O197": [1.07, 2.42, -1.85], "Zn51": [-0.45, -3.26, -0.4], "O196": [1.19, -2.76, -1.63], "O112": [2.16, 0.13, -2.74], "Ga12": [2.52, -1.57, -2.12], "O212": [3.32, -1.61, -0.45], "O95": [-1.79, -2.23, -2.46], "O211": [-0.53, 0.91, -3.82], "O213": [-0.15, 3.94, 0.29], "Ga29": [-0.47, 2.62, -3.13], "O73": [0.25, 1.22, 4.08], "Ga8": [1.08, 0.06, -4.26], "O105": [-3.23, -0.16, -3.04], "In23": [2.55, -3.69, 0.12], "Zn47": [-2.29, 0.35, -4.58], "Ga3": [-3.59, -2.21, -3.14], "Ga33": [0.51, 5.21, -0.93], "O235": [3.08, -2.15, -3.86], "Ga2": [5.17, -2.11, -0.58], "O90": [4.44, -3.81, -1.18]}, "top, those over 0.1 Å from the start": {"H262": [0.0, 0.0, 0.0], "H261": [0.07, -0.52, -0.73], "In26": [-1.59, -0.17, -1.81], "Zn41": [-2.1, 1.14, 1.17], "Zn57": [1.24, 0.59, 2.55], "Zn51": [-0.37, -3.2, -0.35], "O196": [1.14, -2.68, -1.66], "O95": [-1.77, -2.13, -2.49], "O211": [-0.55, 0.83, -3.71]}, "end, those over 0.1 Å from the start": {"H262": [0.13, -0.28, -0.23], "H261": [0.34, -0.72, -0.83], "O85": [-0.1, 1.15, 1.1], "Ga21": [0.05, 2.31, -0.23], "In26": [-1.67, -0.13, -1.85], "Zn41": [-2.07, 1.16, 1.2], "O191": [-2.62, -0.26, -0.06], "Zn57": [1.21, 0.63, 2.53], "Zn51": [-0.34, -3.21, -0.34], "O196": [1.1, -2.62, -1.69], "O95": [-1.78, -2.09, -2.51], "O211": [-0.56, 0.83, -3.7], "O213": [-0.23, 4.04, 0.26], "O105": [-3.34, -0.12, -3.14], "In23": [2.65, -3.72, 0.19]}}, "run_times": ["r²SCAN relaxation in our DFT code (260 atoms): 227 s on 16 vCPUs (AMD EPYC).", "r²SCAN single point with a search for lower states in our DFT code, 4 runs (260 to 261 atoms): 187 to 304 s each on 32 vCPUs (AMD EPYC).", "sketches of the reaction's routes from a model of springs: 6 s on 2 vCPUs (AMD EPYC).", "searches for saddles and their ends with a learned potential, and not DFT (261 atoms): 96 s on one shared H100.", "r²SCAN single point in our DFT code, 4 runs (261 atoms): 110 to 118 s each on 16 vCPUs (AMD EPYC).", "r²SCAN relaxation of a reaction's end in our DFT code, 10 runs (261 atoms): 158 to 550 s each on 16 vCPUs (AMD EPYC, Intel Xeon).", "r²SCAN elastic band in our DFT code, 2 runs (261 atoms): 544 to 1,524 s each on 32 vCPUs (AMD EPYC, Intel Xeon).", "HSE06 relaxation in our DFT code (260 atoms): 405 s on 32 vCPUs (AMD EPYC).", "HSE06 single point with a search for lower states in our DFT code (260 atoms): 1,134 s on 32 vCPUs (AMD EPYC).", "HSE06 relaxation of a reaction's end in our DFT code, 2 runs (261 atoms): 23 to 28 s each on one H200.", "HSE06 elastic band in our DFT code (261 atoms): 144 s on one H200.", "HSE06 single point with a search for lower states in our DFT code, 3 runs (261 atoms): 59 to 60 s each on one H200.", "HISS single point with a search for lower states in our DFT code, 3 runs (261 atoms): 80 to 89 s each on one H200.", "HISS single point with a search for lower states in our DFT code (260 atoms): 1,857 s on 32 vCPUs (Intel Xeon).", "r²SCAN displacements of hydrogen in our DFT code, 3 runs (261 atoms): 506 to 1,286 s each on 16 vCPUs (AMD EPYC, Intel Xeon)."]}